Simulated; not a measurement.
{"formula": "C14H28N4O18S2V2", "space_group": "P-1", "property": "relaxed structure and formation energy", "method": {"name": "r²SCAN+rVV10", "program": "dft", "known_error": "On molecular and organic crystals with hydrogen in our tests, none with a Hubbard U, it put 14 formation energies 0.1 eV per atom below their measured enthalpies, and made volumes 5% too small, on average. Its competing phases and elements may have used any of our builds. Put on one zero, their energies agreed within 0.13 meV per atom in nine of ten, but about one magnetic run in fifty ended in another state."}, "notes": ["The hull is built from a list of measured and predicted phases of these elements, in the same method. Most of those were relaxed by a learned potential and then loosely by DFT, which in a few left the potential's cell as it was.", "In our tests the cohesive energies of 22 transition metals missed by 0.4 eV per atom on average, and a compound carries its elements' errors in proportion.", "The formation energy leaves out zero-point energy, which matters with so much hydrogen, and in our tests those of compounds rich in N–H bonds lay 0.06 to 0.19 eV per atom below their measured enthalpies.", "An organic compound can lie far above the hull and still keep, since its bonds change only over high barriers.", "The groups are judged by their atoms' distances, and leave out bonds to metals.", "A label such as N1 counts that element's sites, in the structure's order.", "Our list of phases has no other structure of this formula, so none was compared.", "Without a U, the gap in r²SCAN+rVV10 of a compound with moments on an open d shell can be several times too narrow.", "r²SCAN+rVV10 can choose the wrong magnetic order, or give one to a crystal that really has none."], "values": {"formation_energy_eV_per_atom": -0.798, "energy_above_hull_meV_per_atom": 130, "cohesive_energy_eV_per_atom": 4.62, "band_gap_eV": 1.97, "gap_is_direct": true, "least_direct_gap_eV": 1.97, "density_g_per_cm3": 1.99, "volume_Å3_per_atom": 8.68, "magnetic_order": "antiferromagnetic", "kind_of_order_is_decided_in_this_method": true, "net_moment_μB_per_formula_unit": 0.0, "covalent_groups_of_non_metals_per_formula_unit": {"C10H28N4": 1, "C2O4": 2, "SO4": 2}, "dimensions_of_bonding": 1, "is_polar": false, "nearest_neighbours_Å": {"N–H": 1.03, "H–C": 1.09, "C–O": 1.24, "O–S": 1.46, "V–O": 1.59}, "neighbours": {"N1": "1 H at 1.06 Å and 3 C (2 at 1.49 and 1 at 1.50 Å)", "N2": "3 H (1 at 1.03 and 2 at 1.04 Å) and 1 C at 1.49 Å", "H1": "1 N at 1.03 Å, facing 1 O at 2.05 Å (N–H···O 145°)", "H2 and H8": "1 N at 1.04 Å, facing 1 O at 1.77 to 1.82 Å (N–H···O 157 to 176°)", "H3, H4, H5, H6, H9, H10, H11, H12, H13 and H14": "1 C at 1.09 to 1.10 Å", "H7": "1 N at 1.06 Å, facing 1 O at 1.58 Å (N–H···O 164°)", "V": "6 O (1 at 1.59 and 5 at 1.97 to 2.26 Å) [VO₆ octahedron, uneven bonds, angles 76 to 105°]", "C1, C2, C3 and C4": "2 H at 1.09 Å (107 to 110° apart), 1 N at 1.49 to 1.50 Å and 1 C at 1.51 to 1.52 Å (N–C–C 111 to 112°)", "C5": "2 H at 1.09 and 1.10 Å (108° apart) and 2 C at 1.52 Å (C–C–C 112°)", "C6 and C7": "2 O at 1.24 to 1.27 Å (126 to 127° apart) and 1 C at 1.52 to 1.53 Å", "O1": "1 V at 1.59 Å", "O2, O6 and O7": "1 S at 1.46 to 1.47 Å", "O3, O4, O5 and O8": "1 C at 1.24 to 1.27 Å and 1 V at 2.03 to 2.26 Å (C–O–V 111 to 119°)", "O9": "1 S at 1.53 Å and 1 V at 1.97 Å (S–O–V 133°)", "S": "4 O (1 at 1.46, 2 at 1.47 and 1 at 1.53 Å)"}, "lowest_mixture_of_other_formulas": [{"formula": "(NH4)2SO4", "space_group": "Pna2_1", "share_of_atoms": 0.368, "formation_energy_eV_per_atom": -0.92, "structure_is_from": "the Materials Project"}, {"formula": "H2O", "space_group": "R-3", "share_of_atoms": 0.235, "formation_energy_eV_per_atom": -1.067, "structure_is_from": "the Materials Project"}, {"formula": "C", "share_of_atoms": 0.196}, {"formula": "V3O5(OH)", "space_group": "P2_1/c", "share_of_atoms": 0.098, "formation_energy_eV_per_atom": -2.485, "structure_is_by_analogy": true}, {"formula": "NH4HCO3", "space_group": "Pccn", "share_of_atoms": 0.098, "formation_energy_eV_per_atom": -0.965, "structure_is_from": "the Materials Project"}, {"formula": "S", "share_of_atoms": 0.005}], "energy_above_that_mixture_meV_per_atom": 130}, "structure": {"cell": {"a": 6.119, "b": 8.553, "c": 12.003, "alpha": 76.92, "beta": 75.5, "gamma": 82.09}, "sites": [["N", "2i", 0.0301, 0.116, 0.0658], ["N", "2i", 0.0684, 0.45, 0.2986], ["H", "2i", 0.0655, 0.4906, 0.3732], ["H", "2i", 0.0971, 0.546, 0.7102], ["H", "2i", 0.0786, 0.9063, 0.7516], ["H", "2i", 0.0646, 0.8728, 0.1481], ["H", "2i", 0.0944, 0.2045, 0.3781], ["H", "2i", 0.1245, 0.7107, 0.8358], ["H", "2i", 0.1161, 0.2017, -0.0044], ["H", "2i", 0.1599, 0.5274, 0.2284], ["H", "2i", 0.2923, 0.3199, 0.1149], ["H", "2i", 0.2816, 0.7753, 0.9699], ["H", "2i", 0.2867, 0.9767, 0.8846], ["H", "2i", 0.3229, 0.9607, 0.0912], ["H", "2i", 0.3393, 0.1219, 0.1945], ["H", "2i", 0.3547, 0.2955, 0.318], ["V", "2i", 0.3625, 0.8089, 0.3873], ["C", "2i", 0.0031, 0.8161, 0.8257], ["C", "2i", 0.159, 0.9542, 0.0732], ["C", "2i", 0.1893, 0.2854, 0.3035], ["C", "2i", 0.1926, 0.8953, 0.9599], ["C", "2i", 0.2181, 0.228, 0.1894], ["C", "2i", 0.3849, 0.4757, 0.5005], ["C", "2i", 0.4263, 0.9599, 0.558], ["O", "2i", 0.1298, 0.8888, 0.3556], ["O", "2i", 0.1858, 0.3624, 0.9054], ["O", "2i", 0.2515, 0.5871, 0.4569], ["O", "2i", 0.3053, 0.856, 0.5535], ["O", "2i", 0.3423, 0.3344, 0.5441], ["O", "2i", 0.3796, 0.5252, 0.7265], ["O", "2i", 0.4107, 0.6098, 0.1259], ["O", "2i", 0.4408, 0.0046, 0.6486], ["O", "2i", 0.455, 0.2322, 0.7651], ["S", "2i", 0.4038, 0.3823, 0.8191]], "relaxed_in": "r²SCAN+rVV10", "before_relaxation": {"source": "a measured one from the Crystallography Open Database", "space_group": "P-1", "cell": {"a": 6.203, "b": 8.66, "c": 12.185, "alpha": 77.13, "beta": 76.21, "gamma": 82.99}, "sites": [["N", "2i", 0.0281, 0.1168, 0.0646], ["N", "2i", 0.0656, 0.449, 0.2971], ["H", "2i", 0.0553, 0.4786, 0.3637], ["H", "2i", 0.0703, 0.5522, 0.7148], ["H", "2i", 0.0706, 0.8936, 0.762], ["H", "2i", 0.072, 0.8825, 0.1367], ["H", "2i", 0.0958, 0.2124, 0.3636], ["H", "2i", 0.1108, 0.7228, 0.8342], ["H", "2i", 0.113, 0.1901, 0.0001], ["H", "2i", 0.1428, 0.5172, 0.2399], ["H", "2i", 0.2674, 0.315, 0.1256], ["H", "2i", 0.2725, 0.7941, 0.9706], ["H", "2i", 0.2768, 0.9697, 0.9002], ["H", "2i", 0.2971, 0.9648, 0.0906], ["H", "2i", 0.318, 0.1402, 0.1883], ["H", "2i", 0.3263, 0.2872, 0.3181], ["V", "2i", 0.3722, 0.8051, 0.3884], ["C", "2i", 0.0062, 0.8156, 0.8285], ["C", "2i", 0.1541, 0.9573, 0.0737], ["C", "2i", 0.1811, 0.2865, 0.3015], ["C", "2i", 0.1899, 0.8971, 0.9628], ["C", "2i", 0.2094, 0.2308, 0.1893], ["C", "2i", 0.3849, 0.4753, 0.4994], ["C", "2i", 0.4262, 0.9599, 0.5573], ["O", "2i", 0.146, 0.8845, 0.3551], ["O", "2i", 0.2017, 0.3528, 0.9054], ["O", "2i", 0.2571, 0.585, 0.4557], ["O", "2i", 0.311, 0.8551, 0.5519], ["O", "2i", 0.3434, 0.3367, 0.541], ["O", "2i", 0.3782, 0.521, 0.7323], ["O", "2i", 0.4046, 0.6155, 0.1316], ["O", "2i", 0.4361, 0.0072, 0.6455], ["O", "2i", 0.4517, 0.2348, 0.7623], ["S", "2i", 0.4088, 0.3775, 0.8183]]}}, "measured": ["Measured at an unlisted temperature: a = 6.203 Å, b = 8.660 Å, c = 12.185 Å, α = 77.13°, β = 76.21° and γ = 82.99° (Zhang et al., Journal of Solid State Chemistry, 2019; COD 1563785). The relaxed volume is 4.5% smaller. In the measured cell, the relaxed fractional coordinates put every atom but H within 0.13 Å of its measured place, and every H within 0.21 Å. A measured place of H is often rough, above all where it was found with X-rays, which hardly see H and put it too near the atom that it is bonded to."], "notes_on_the_results": {"notes": ["DFT reaches this structure both by itself and after a learned potential has taken the relaxation's first steps. No distortion of lower symmetry was looked for, except any that an order of spins or orbitals brings, so the crystal may be unstable against one.", "Through its 6 O, V shares a corner with 1 S. Through its 4 O, S shares a corner with 1 V. That count leaves out N and C.", "The strongest bonds, judged by their lengths, form chains and separate C₁₀H₂₈N₄ groups, and the shortest contact between those is H–O at 1.58 Å. Between atoms other than H it is N–O at 2.62 Å.", "The formation energy is relative to N₂ molecules, H₂ molecules, bcc V, graphite, O₂ molecules and orthorhombic S₈.", "The band gap is direct, at the zone-boundary point k = (0, 0, 0.5). The valence bands are as high at the zone-boundary point k = (0.5, 0.5, 0), to within 0.01 eV. Here k is in the reciprocal axes of the conventional cell."]}, "run_times": {"relaxation_and_ground_state": ["The learned potential PET-OMat, first guess at the structure, which DFT may not use (68 atoms): 24 s on 4 vCPUs (Intel Xeon).", "r²SCAN+rVV10 single point, 23 runs: from 9 s (68 atoms, 16 k-points, light settings) to 33 s (136 atoms, 12 k-points, spin-polarised, light settings) on 16 vCPUs (AMD EPYC), summing to 8.4 min.", "r²SCAN+rVV10 relaxation, 5 runs (68 atoms, spin-polarised): from 20 s (16 k-points, 2 steps) to 1.9 min (72 k-points, 2 steps) on 16 vCPUs (AMD EPYC), summing to 5.1 min.", "r²SCAN+rVV10 single point with band energies, 2 runs (68 atoms, 72 k-points, spin-polarised): 2.2 min (bands at 38 k-points) and 3.2 min (bands at 111 k-points) on 16 vCPUs (AMD EPYC).", "Together these used 5.1 vCPU-hours."]}}